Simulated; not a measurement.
{"formula": "Sc2IrPt3Si4", "space_group": "P-4m2", "property": "relaxed structure and formation energy", "method": {"name": "r²SCAN", "program": "dft", "known_error": "On alloys and other crystals with few anions or none in our tests, it missed measured formation enthalpies by 0.05 eV per atom and volumes by 1.5% on average. Its competing phases and elements may have used any of our builds. Put on one zero, their energies agreed within 0.13 meV per atom in nine of ten, but about one magnetic run in fifty ended in another state."}, "notes": ["A learned potential took the relaxation's first steps, and DFT finished it. No distortion of lower symmetry was looked for, except any that an order of spins or orbitals brings, so the crystal may be unstable against one.", "The values with spin–orbit coupling rest on a further run, with no atom moved. All the others leave it out.", "The hull is built from a list of measured and predicted phases of these elements, in the same method. Most of those were relaxed by a learned potential and then loosely by DFT, which in a few left the potential's cell as it was.", "In our tests the cohesive energies of 22 transition metals missed by 0.4 eV per atom on average, and a compound carries its elements' errors in proportion.", "The states at the Fermi level are averaged over about 0.1 eV.", "A label such as Pt1 counts that element's sites, in the structure's order.", "The formation energy is relative to hcp Sc (ferromagnetic in r²SCAN, unlike the real metal; the moments lower that metal by about 40 meV per Sc atom), fcc Ir, fcc Pt and diamond Si.", "Our list of phases has no other structure of this formula, so none was compared."], "values": {"formation_energy_eV_per_atom": -1.048, "energy_above_hull_meV_per_atom": 33, "cohesive_energy_eV_per_atom": 6.14, "band_gap_eV": 0.0, "states_at_fermi_level_per_eV_per_atom": 0.38, "unenhanced_sommerfeld_coefficient_mJ_per_K2_per_mol_of_atoms": 0.9, "density_g_per_cm3": 10.15, "volume_Å3_per_atom": 16.03, "magnetic_order": "none", "formation_energy_with_spin_orbit_eV_per_atom": -1.04, "band_gap_with_spin_orbit_eV": 0.0, "states_at_fermi_level_with_spin_orbit_per_eV_per_atom": 0.39, "dimensions_of_bonding": 3, "is_polar": false, "nearest_neighbours_Å": {"Pt–Si": 2.34, "Ir–Si": 2.43, "Sc–Si": 2.98}, "neighbours": {"Sc": "8 Si (4 at 2.98 and 4 at 3.33 Å), 6 Pt (4 at 3.08 and 2 at 3.15 Å) and 2 Ir at 3.15 Å", "Ir": "4 Si at 2.43 Å, 4 Pt at 2.79 Å and 4 Sc at 3.15 Å [distorted cuboctahedron]", "Pt1": "4 Si at 2.43 Å, 4 Ir at 2.79 Å and 4 Sc at 3.15 Å [distorted cuboctahedron]", "Pt2": "5 Si (1 at 2.34 and 4 at 2.42 Å) and 4 Sc at 3.08 Å", "Si1 and Si2": "4 Pt at 2.42 Å, 4 Si at 2.79 Å and 4 Sc at 3.33 Å [distorted cuboctahedron]", "Si3": "3 Pt (1 at 2.34 and 2 at 2.43 Å), 2 Ir at 2.43 Å and 4 Sc at 2.98 Å"}, "shortest_distances_of_other_pairs_Å": {"Pt–Pt": 3.95, "Sc–Sc": 3.95, "Ir–Ir": 3.95}, "lowest_mixture_of_other_formulas": [{"formula": "Sc5Pt9Si7", "space_group": "P-6", "share_of_atoms": 0.573, "formation_energy_eV_per_atom": -1.187, "structure_is_from": "the Materials Project"}, {"formula": "Ir3Si5", "space_group": "P2_1/c", "share_of_atoms": 0.218, "formation_energy_eV_per_atom": -0.666, "structure_is_from": "the Materials Project"}, {"formula": "ScPtSi", "space_group": "Pnma", "share_of_atoms": 0.164, "formation_energy_eV_per_atom": -1.272, "structure_is_from": "the Materials Project"}, {"formula": "ScIr2Si2", "space_group": "I4/mmm", "share_of_atoms": 0.045, "formation_energy_eV_per_atom": -1.058, "structure_is_by_analogy": true}], "energy_above_that_mixture_meV_per_atom": 33}, "structure": {"cell": {"a": 3.949, "c": 10.285}, "sites": [["Sc", "2g", 0, 0.5, 0.2388], ["Ir", "1a", 0, 0, 0], ["Pt", "1b", 0.5, 0.5, 0], ["Pt", "2g", 0, 0.5, 0.6355], ["Si", "1c", 0.5, 0.5, 0.5], ["Si", "1d", 0, 0, 0.5], ["Si", "2g", 0, 0.5, 0.8628]], "relaxed_in": "r²SCAN", "before_relaxation": {"source": "a calculated one from the Alexandria database", "space_group": "P-4m2", "cell": {"a": 3.955, "c": 10.42}, "sites": [["Sc", "2g", 0, 0.5, 0.2353], ["Ir", "1a", 0, 0, 0], ["Pt", "1b", 0.5, 0.5, 0], ["Pt", "2g", 0, 0.5, 0.637], ["Si", "1c", 0.5, 0.5, 0.5], ["Si", "1d", 0, 0, 0.5], ["Si", "2g", 0, 0.5, 0.8623]]}}, "notes_on_the_results": {"notes": ["No lower state came from starting with parallel or opposed spins."]}, "run_times": {"relaxation_and_ground_state": ["The learned potential PET-MAD, first guess at the structure, which DFT may not use (10 atoms): 16 s on 4 vCPUs (AMD EPYC).", "r²SCAN single point, 11 runs: from 10 s (10 atoms, 256 k-points, light settings) to 41 s (20 atoms, 98 k-points, spin-polarised, light settings) on 4 vCPUs, summing to 4.1 min.", "r²SCAN single point, 2 runs (20 atoms, spin-polarised, light settings): 23 s (128 k-points) and 24 s (100 k-points) on 16 vCPUs.", "r²SCAN relaxation (10 atoms, 256 k-points, 5 steps): 10 s on 16 vCPUs (AMD EPYC).", "r²SCAN single point with band energies (10 atoms, 294 k-points, bands at 149 k-points): 9 s on 16 vCPUs (AMD EPYC).", "r²SCAN single point with density of states (10 atoms, 128 k-points, 1,024-point k-mesh for the density of states): 26 s on 4 vCPUs (AMD EPYC).", "r²SCAN+SOC single point with density of states (10 atoms, 128 k-points, 1,024-point k-mesh for the density of states): 31 s on 16 vCPUs (AMD EPYC).", "Together these used 45 vCPU-minutes."]}}